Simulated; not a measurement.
{"film": "amorphous Ga–Zn oxide (Ga:Zn = 1:5)", "defect": "one added H", "method": "Plane-wave PAW DFT in VASP 6.6.1, with the potentials In_d, Ga_d_GW, Zn, O and H, at 450 eV, in a periodic amorphous cell of about 72 metal atoms, made self-consistent at the one k-point (¼, ¼, ¼). Each run begins with a rough one in PBEsol, which in a charged cell gives a BRMIX warning, as it starts from neutral atoms. Every run is a single point at a structure that r²SCAN relaxed in our DFT code, in a cell that a learned potential had quenched. A defect's structure is a minimum from a search about one site. It needn't be the lowest there, nor its charge the stable one. The cell has one defect for about 100 O, and a uniform background cancels any charge. Its O are matched to the perfect film's by the least movement, which also names any vacant site, and a distance from the defect is from the nearest of that site and its H. r²SCAN and LAK are meta-GGAs, and HSE06 is a screened hybrid. A shift is a core electron's binding energy, as XPS sees it, less its element's mean in the perfect cell. An initial-state shift has no hole, and is that of the depth of r²SCAN's 1s level, for the metals too. A shift with the hole comes from the cost in total energy of taking an electron from one atom's O 1s, In 3d, Ga 2p or Zn 2p shell and out of the cell, while the valence electrons relax, without spin, and the atoms and the other core electrons are held. That cost less the 1s level's depth is set against its mean over eight O, or two atoms of that metal, drawn at random from the perfect cell, and the difference is added to the initial-state shift. A defect's cell is aligned with the perfect one on the levels of the half of the atoms that lie furthest from the defect. The atoms described are any hydroxyl's O, the nearest metal to any H on metal and, where electrons are trapped, the nearby metal or pair of metals whose spheres gain most s electrons in r²SCAN. Beside an H, those must also match the metals that hold the electrons in our DFT code. If that leaves no O or no metal, the most changed one is added, which is that within 4 Å whose 1s level the defect moves most, up or down. In, Ga and Zn count as bonded to O within 2.65, 2.35 and 2.5 Å, and to H within 2.45, 2.2 and 2.25, and H to O within 1.3.", "film's_making": "The film is modelled by 7 cubic, periodic and stoichiometric cells of 150 atoms, with no surface and no hydrogen of their own. A learned potential cooled each from a melt, at 30 K/ps from 1,900 to 700 K, at no pressure. Most compositions were cooled more slowly, but those like this one then tend to crystallise. 1 more of this film's cells was dropped for beginning to crystallise. r²SCAN relaxed the cells to zero pressure, though a cube keeps a shear stress of about 1 GPa, and aged them: it put a vacancy (neutral, and +2) or a proton at each O, or a hydride beside each metal atom, relaxed, undid that and relaxed again, and kept any form that was over 0.04 eV lower with no O–O or metal–metal bond. A wider search can still find lower ones. A sputtered or ALD film isn't made so, and its structure may differ.", "known_errors": "An initial-state shift can have the wrong sign beside a defect: in our first 450 or so defects, r²SCAN's hole added 0.4 to 1.0 eV at a hydroxyl, and took 0.3 to 1.0 eV from a metal with trapped electrons, 0.2 ± 0.1 from a hydride's metal and 0.1 ± 0.2 from an O beside a vacancy. Beside a charged defect that was alone, with no free carriers, the shifts would be roughly 0.2 eV higher for each positive charge and lower for each negative one, which can be 100% of them, and that isn't added. The few drawn atoms leave the zero of the shifts with a hole unsure by about 0.04 eV, or 8% of a shift of 0.5 eV. In five defects' cells, a cutoff of 600 eV or four k-points moved r²SCAN's shifts by at most 0.01 eV, or 2% of their mean size. Between gases, such shifts were within about 5% of those of PySCF with all electrons, though each metal had only two or three gases. No larger cell was tried, and no second code has repeated a film.", "lab_check": "Against hydroxyls' measured O 1s shifts in eight crystalline hydroxides and oxyhydroxides, r²SCAN's were 14% (0.16 eV) off on average, mostly too small, which passes our bar of 25%. LAK's and HSE06's were 12% off. In amorphous InGaZnO₄, ZnGa₂O₄ and ZnAl₂O₄, seven separations of O 1s from a metal's line, less the same in that metal's own oxide, were 92% (0.23 eV) off in r²SCAN, which misses that bar, though the sources themselves scatter by 0.1 to 0.3 eV. The shifts of metal–metal bonds in GaSe and InSe had the right sign and were 33% too small, but are too few for a test. No shift at a vacancy or a hydride was checked.", "series": "XPS shifts: added H atoms in amorphous Ga–Zn oxide (Ga:Zn = 1:5)", "cell": {"name": "cell 3, site 90", "atoms_with_no_defect": "Ga12 Zn60 O78", "side_Å": 12.41, "film's_density_g/cm³": 5.27}, "charge": "−1", "hydrogen_is": "H on metal", "atoms_within_4_Å_of_the_defect_or_described_below,_by_their_numbers_in_this_cell,_xyz_in_Å": "H 150: 0.00 0.00 0.00; Zn 14: -1.28 0.12 -0.99; Zn 16: 0.54 1.21 1.22; O 110: 2.37 0.72 0.44; O 101: -1.22 2.24 0.94; O 118: -0.61 -0.02 -2.75; O 126: -2.76 -0.56 0.10; O 149: -0.10 0.19 2.82; Zn 28: -2.51 0.91 1.36; Zn 22: 0.81 -1.25 -2.65; Zn 58: 2.96 -1.17 0.26; O 90: 2.50 -0.98 -1.81; Zn 38: 2.87 1.00 -1.49; Zn 26: -1.22 -1.38 2.85; Zn 55: 0.07 1.79 -2.97; O 104: -2.63 1.57 -1.75; O 82: -1.52 -2.83 1.56; O 142: 1.95 -2.91 0.71; Zn 67: -1.78 3.07 -0.81; Zn 64: -2.76 -2.57 -0.02; Zn 69: 0.39 -3.27 1.87; O 138: 1.74 2.63 2.15; Zn 70: 1.59 -0.87 3.37; O 128: 0.56 -3.13 -2.30", "about_this_form": ["This form came from a search for H on metal, which usually isn't the lowest at this charge: in r²SCAN a hydroxyl beside a metal–metal bond is often lower."], "atoms": [{"line": "O 1s of atom 118", "is": "the most changed O within 4 Å", "neighbours_(and_how_many_O_each_metal_has)": "Zn at 1.88 Å (4 O), Zn at 1.89 Å (3 O), Zn at 1.95 Å (4 O), Zn at 2.09 Å (5 O)", "from_the_defect_Å": 2.82, "in_the_perfect_film": "Zn at 1.80 Å (3 O), Zn at 1.93 Å (4 O), Zn at 1.93 Å (4 O), Zn at 2.25 Å (5 O)", "moved_from_there_Å": 1.4, "initial-state_shift_in_r²SCAN_eV": -0.34, "of_which_the_change_from_the_perfect_film_eV": -0.5, "shift_with_the_hole_eV": {"r²SCAN": -0.41, "LAK": -0.45, "HSE06": -0.44}}, {"line": "Zn 2p of atom 14", "is": "the nearest metal to an H on metal", "neighbours": "O at 1.89, 1.97 and 2.12 Å; H at 1.62 Å; nearest metal Zn at 2.77 Å", "from_the_defect_Å": 1.62, "in_the_perfect_film": "O at 1.80, 1.85 and 2.03 Å; nearest metal Zn at 2.69 Å", "moved_from_there_Å": 0.09, "initial-state_shift_in_r²SCAN_eV": 0.47, "of_which_the_change_from_the_perfect_film_eV": -0.59, "shift_with_the_hole_eV": {"r²SCAN": -0.01, "LAK": -0.01, "HSE06": -0.01}}], "other_atoms_within_4_Å": {"columns": "the atom (and its neighbours), its distance from the defect in Å, its initial-state shift in r²SCAN, and the change in that from the perfect film, in eV", "rows": ["Zn 16 (4 O and 1 H, was 4 O) 1.80 -0.04 -0.30", "O 110 (GaZn3) 2.51 -0.40 -0.35", "O 101 (Zn4) 2.72 0.25 -0.13", "O 126 (Zn4) 2.82 0.05 -0.28", "O 149 (Zn4) 2.83 0.15 -0.27", "Zn 28 (3 O, was 4 O) 3.00 0.96 0.55", "Zn 22 (4 O) 3.04 -0.35 -0.15", "Zn 58 (5 O) 3.20 -0.20 -0.08", "O 90 (Zn4) 3.24 -0.40 0.02", "Zn 38 (5 O) 3.39 -0.44 -0.25", "Zn 26 (4 O) 3.40 0.47 0.13", "Zn 55 (4 O) 3.46 -0.09 0.00", "O 104 (Zn4) 3.52 -0.31 -0.23", "O 82 (Zn4) 3.57 -0.28 -0.05", "O 142 (GaZn3) 3.58 0.37 -0.09", "Zn 67 (4 O) 3.64 -0.12 -0.14", "Zn 64 (4 O) 3.77 -0.26 0.16", "Zn 69 (4 O) 3.79 -0.17 -0.14", "O 138 (GaZn3) 3.81 -0.11 -0.16", "Zn 70 (4 O, was 3 O) 3.82 0.26 -0.84", "O 128 (GaZn3) 3.93 -0.22 -0.18"]}, "initial-state_shifts_in_r²SCAN_of_the_cell's_78_O": {"mean_change_from_the_perfect_film_of_the_11_within_4_Å_eV": -0.2, "greatest_eV": {"here": 0.7, "at_the_same_sites_in_the_perfect_film": 0.77}, "number_over_+0.8_eV": {"here": 0, "at_the_same_sites_in_the_perfect_film": 0}}, "rough_addition_to_the_shifts_beside_the_defect_if_it_were_alone,_with_no_background_or_free_carriers,_as_a_point_charge_in_the_film's_calculated_static_permittivity_eV": -0.24, "mean_seconds_for_one_hole_on_16_vCPUs,_with_the_last_two_starting_from_r²SCAN's_orbitals": {"the start in PBEsol": 222, "r²SCAN": 244, "LAK": 344, "HSE06": 2310}, "run_times": ["r²SCAN ground state, with core levels and field gradients, in VASP, 2 runs (150 to 151 atoms): 329 to 412 s each on 16 vCPUs (AMD EPYC).", "single points with a core hole in r²SCAN, then LAK, then HSE06, in VASP, 2 runs (151 atoms): 2,922 to 3,322 s each on 16 vCPUs (AMD EPYC).", "LAK ground state, with core levels and field gradients, in VASP (151 atoms): 473 s on 16 vCPUs (AMD EPYC).", "HSE06 ground state, with core levels and field gradients, in VASP (151 atoms): 3,269 s on 16 vCPUs (AMD EPYC)."]}